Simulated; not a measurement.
{"formula": "La2CuInS5", "space_group": "Pnma", "property": "phonon spectrum", "method": {"name": "harmonic phonons by finite displacements in r²SCAN", "program": "The DFT code for the forces and phonopy 4.13 for the interpolation, with our own scripts for the force constants and sums", "known_error": "In our tests of r²SCAN on insulators without moments, the highest optical frequency at Γ, without any longitudinal shift, was typically 1.3% from the measured one (91 crystals) and the entropy at 298 K 1.2% (62), with nine in ten within about 6 and 4%, but one soft polar mode was 30% too low."}, "notes": ["The force constants are from frozen waves at 8 distinct wavevectors, on a superlattice that is at least 7 Å across.", "The LO–TO splitting is from Born charges and ε∞ found by perturbation theory with r²SCAN.", "On a superlattice under 10 Å across the displacements may be off by 5% or more, since it has few of the long waves on which they rest.", "The sums over the modes are given whether or not the crystal survives to each temperature, and leave out anharmonicity and thermal expansion.", "An instability between the calculated wavevectors could be missed, as could a weak one to a uniform strain.", "The Debye temperature is that of a Debye spectrum with the same mean frequency, and can lie far from the usual one, which rests on the sound waves.", "The dispersion's lines are in the reciprocal axes of the conventional cell, and run from Γ up to the wave that doubles the primitive cell. A point with * is interpolated, which is least sure for the lowest branches, and can make a real mode imaginary. At ζ = 0 the longitudinal modes have their shift for that direction. On a superlattice under 10 Å across, a low mode with * can be off by half or more, as one was in our test of HfVGe. Only the lowest and the highest modes are listed, and … stands for the rest.", "Wavevectors q are in the reciprocal axes of the conventional cell.", "The remaining notes are on the crystal's structure and ground state.", "r²SCAN puts Cu's and Ag's filled d levels too high, so such a compound's gap is typically 0.6 to 1.1 eV too narrow, and can close."], "structure": {"cell": {"a": 11.605, "b": 3.963, "c": 16.915}, "sites": [["La", "4c", 0.0194, 0.25, 0.1784], ["La", "4c", 0.364, 0.25, 0.0925], ["Cu", "4c", 0.4134, 0.25, 0.4986], ["In", "4c", 0.3052, 0.25, 0.8609], ["S", "4c", 0.0127, 0.25, 0.694], ["S", "4c", 0.1018, 0.25, 0.9278], ["S", "4c", 0.1132, 0.25, 0.4617], ["S", "4c", 0.2594, 0.25, 0.273], ["S", "4c", 0.3182, 0.25, 0.6154]], "relaxed_in": "r²SCAN", "starting_structure": "a calculated one from the Materials Project"}, "values": {"has_imaginary_modes": false, "highest_frequency_cm-1": 331, "optical_frequencies_at_gamma_cm-1": [38, 43, 43, 44, 53, 56, 56, 57, 60, 61, 62, 63, 64, 65, 66, 70, 72, 72, 73, 78, 80, 81, 83, 83, 88, 89, 90, 92, 96, 100, 100, 102, 108, 111, 119, 119, 121, 121, 128, 134, 136, 137, 139, 141, 142, 155, 156, 162, 169, 171, 171, 173, 175, 188, 189, 191, 193, 203, 204, 205, 206, 209, 210, 213, 214, 214, 214, 214, 215, 216, 224, 226, 226, 229, 235, 240, 241, 245, 249, 250, 252, 256, 257, 258, 259, 262, 263, 265, 267, 272, 274, 276, 280, 285, 285, 287, 288, 288, 293, 298, 300, 316, 320, 326, 331], "frequencies_at_zone_boundary_cm-1": {"q = (0, 0, 1/2)": [23, 23, 24, 24, 45, 45, 52, 52, 54, 54, 59, 59, 61, 61, 62, 62, 64, 64, 68, 68, 74, 74, 75, 75, 76, 76, 89, 89, 89, 89, 96, 96, 99, 99, 107, 107, 118, 118, 124, 124, 126, 126, 134, 134, 136, 136, 142, 142, 156, 156, 164, 164, 173, 173, 176, 176, 188, 188, 197, 197, 204, 204, 208, 208, 211, 211, 214, 214, 215, 215, 216, 216, 222, 222, 228, 228, 242, 242, 243, 243, 249, 249, 251, 251, 258, 258, 260, 260, 262, 262, 266, 266, 275, 275, 280, 280, 285, 285, 288, 288, 295, 295, 299, 299, 318, 318, 329, 329], "q = (1/2, 0, 0)": [29, 29, 37, 37, 47, 47, 52, 52, 55, 55, 60, 60, 63, 63, 65, 65, 68, 68, 71, 71, 73, 73, 76, 76, 77, 77, 85, 85, 93, 93, 94, 94, 96, 96, 99, 99, 106, 106, 114, 114, 130, 130, 136, 136, 142, 142, 148, 148, 156, 156, 166, 166, 171, 171, 178, 178, 188, 188, 192, 192, 209, 209, 212, 212, 212, 212, 213, 213, 214, 214, 215, 215, 222, 222, 224, 224, 237, 237, 242, 242, 245, 245, 252, 252, 254, 254, 258, 258, 266, 266, 272, 272, 278, 278, 284, 284, 284, 284, 289, 289, 292, 292, 302, 302, 320, 320, 327, 327], "q = (1/2, 0, 1/2)": [38, 38, 40, 40, 42, 42, 43, 43, 59, 59, 62, 62, 64, 64, 65, 65, 65, 65, 70, 70, 74, 74, 76, 76, 78, 78, 86, 86, 87, 87, 94, 94, 96, 96, 97, 97, 108, 108, 120, 120, 131, 131, 133, 133, 142, 142, 145, 145, 156, 156, 168, 168, 170, 170, 177, 177, 188, 188, 193, 193, 207, 207, 209, 209, 212, 212, 213, 213, 215, 215, 215, 215, 224, 224, 229, 229, 236, 236, 241, 241, 243, 243, 251, 251, 257, 257, 259, 259, 266, 266, 273, 273, 274, 274, 285, 285, 285, 285, 290, 290, 291, 291, 302, 302, 320, 320, 327, 327], "q = (0, 1/2, 0)": [63, 63, 64, 64, 66, 66, 67, 67, 76, 76, 78, 78, 83, 83, 84, 84, 87, 87, 89, 89, 89, 89, 91, 91, 95, 95, 95, 95, 106, 106, 108, 108, 114, 114, 119, 119, 121, 121, 124, 124, 140, 140, 152, 152, 159, 159, 162, 162, 164, 164, 167, 167, 181, 181, 181, 181, 193, 193, 195, 195, 201, 201, 206, 206, 216, 216, 217, 217, 227, 227, 230, 230, 236, 236, 244, 244, 245, 245, 247, 247, 252, 252, 259, 259, 261, 261, 264, 264, 267, 267, 271, 271, 278, 278, 280, 280, 281, 281, 294, 294, 304, 304, 306, 306, 311, 311, 315, 315], "q = (0, 1/2, 1/2)": [63, 63, 64, 64, 66, 66, 67, 67, 76, 76, 78, 78, 83, 83, 83, 83, 87, 87, 88, 88, 89, 89, 92, 92, 95, 95, 95, 95, 107, 107, 108, 108, 114, 114, 120, 120, 122, 122, 123, 123, 140, 140, 153, 153, 160, 160, 161, 161, 164, 164, 166, 166, 179, 179, 183, 183, 193, 193, 195, 195, 198, 198, 209, 209, 214, 214, 219, 219, 226, 226, 232, 232, 233, 233, 244, 244, 247, 247, 247, 247, 251, 251, 254, 254, 263, 263, 265, 265, 266, 266, 272, 272, 277, 277, 280, 280, 280, 280, 294, 294, 304, 304, 305, 305, 311, 311, 315, 315], "q = (1/2, 1/2, 0)": [64, 64, 64, 64, 66, 66, 66, 66, 76, 76, 76, 76, 84, 84, 84, 84, 88, 88, 88, 88, 91, 91, 91, 91, 95, 95, 95, 95, 107, 107, 107, 107, 119, 119, 119, 119, 122, 122, 122, 122, 141, 141, 141, 141, 162, 162, 162, 162, 166, 166, 166, 166, 180, 180, 180, 180, 194, 194, 194, 194, 206, 206, 206, 206, 216, 216, 216, 216, 229, 229, 229, 229, 240, 240, 240, 240, 244, 244, 244, 244, 254, 254, 254, 254, 261, 261, 261, 261, 268, 268, 268, 268, 280, 280, 280, 280, 290, 290, 290, 290, 304, 304, 304, 304, 312, 312, 312, 312], "q = (1/2, 1/2, 1/2)": [64, 64, 64, 64, 66, 66, 66, 66, 76, 76, 76, 76, 84, 84, 84, 84, 88, 88, 88, 88, 90, 90, 90, 90, 95, 95, 95, 95, 107, 107, 107, 107, 119, 119, 119, 119, 122, 122, 122, 122, 141, 141, 141, 141, 162, 162, 162, 162, 166, 166, 166, 166, 180, 180, 180, 180, 194, 194, 194, 194, 205, 205, 205, 205, 218, 218, 218, 218, 229, 229, 229, 229, 239, 239, 239, 239, 244, 244, 244, 244, 255, 255, 255, 255, 261, 261, 261, 261, 268, 268, 268, 268, 280, 280, 280, 280, 290, 290, 290, 290, 304, 304, 304, 304, 312, 312, 312, 312]}, "dispersion_cm-1": {"(ζ, 0, 0)": {"ζ = 0": [0, 0, 0, 38, 43, 43, 44, 53, 56, 56, 57, 60, 61, 62, 63, 64, 65, 66, "…", 300, 320, 321, 326, 331], "ζ = 1/4*": [16, 19, 34, 38, 41, 47, 49, 51, 52, 56, 59, 59, 61, 62, 64, "…", 302, 320, 321, 326, 330], "ζ = 1/2": [29, 29, 37, 37, 47, 47, 52, 52, 55, 55, 60, 60, 63, 63, 65, 65, 68, 68, 71, 71, 73, 73, 76, 76, 77, 77, 85, 85, 93, 93, "…", 289, 289, 292, 292, 302, 302, 320, 320, 327, 327]}, "(0, ζ, 0)": {"ζ = 0": [0, 0, 0, 38, 43, 43, 44, 53, 56, 56, 57, 60, 61, 62, 64, 65, 66, 66, "…", 300, 316, 320, 326, 331], "ζ = 1/4*": [50, 51, 56, 59, 61, 63, 66, 67, 67, 68, 70, 73, 73, 75, 78, 79, "…", 295, 311, 312, 318, 318], "ζ = 1/2": [63, 63, 64, 64, 66, 66, 67, 67, 76, 76, 78, 78, 83, 83, 84, 84, 87, 87, 89, 89, 89, 89, 91, 91, 95, 95, 95, 95, 106, 106, 108, 108, "…", 294, 294, 304, 304, 306, 306, 311, 311, 315, 315]}, "(0, 0, ζ)": {"ζ = 0": [0, 0, 0, 38, 43, 43, 44, 53, 56, 56, 57, 60, 61, 62, 63, 64, 65, 66, "…", 300, 316, 320, 326, 331], "ζ = 1/4*": [12, 13, 23, 34, 34, 47, 50, 53, 56, 56, 58, 60, 62, 62, 63, "…", 300, 317, 319, 327, 331], "ζ = 1/2": [23, 23, 24, 24, 45, 45, 52, 52, 54, 54, 59, 59, 61, 61, 63, 63, 63, 63, 68, 68, 74, 74, 75, 75, 76, 76, 89, 89, 89, 89, "…", 288, 288, 295, 295, 299, 299, 318, 318, 329, 329]}}, "density_of_states": {"bin_width_cm-1": 20, "percent_of_modes": [0, 1, 3, 12, 11, 7, 7, 3, 7, 5, 8, 7, 9, 8, 8, 4, 1]}, "mean_frequency_cm-1": 176, "mean_frequency_by_element_cm-1": {"La": 110, "Cu": 109, "In": 113, "S": 228}, "debye_temperature_of_the_mean_frequency_K": 337, "widest_gap_cm-1": 0, "zero_point_energy_meV_per_atom": 32.7, "vibrational_free_energy_meV_per_atom": {"50 K": 32, "100 K": 28, "200 K": 9, "298 K": -20, "600 K": -154, "1000 K": -389}, "vibrational_entropy_J_per_K_mol_atoms": {"50 K": 3.8, "100 K": 11.4, "200 K": 24.3, "298 K": 33.3, "600 K": 50.1, "1000 K": 62.7}, "isochoric_heat_capacity_J_per_K_mol_atoms": {"50 K": 7.2, "100 K": 15.1, "200 K": 21.5, "298 K": 23.2, "600 K": 24.5, "1000 K": 24.8}, "isochoric_specific_heat_at_298_K_J_per_g_K": 0.339, "mean_on_site_force_constant_N_per_m": {"La": 117, "Cu": 60, "In": 112, "S": 105}, "rms_displacement_along_one_axis_at_298_K_Å": {"La": 0.085, "Cu": 0.131, "In": 0.098, "S": 0.091}, "rms_displacement_along_one_axis_at_0_K_Å": {"La": 0.036, "Cu": 0.055, "In": 0.041, "S": 0.052}, "rms_displacement_by_axis_at_298_K_Å": {"La": {"a": 0.089, "b": 0.073, "c": 0.093}, "Cu": {"a": 0.155, "b": 0.127, "c": 0.107}, "In": {"a": 0.091, "b": 0.097, "c": 0.106}, "S": {"a": 0.091, "b": 0.088, "c": 0.093}}}, "ground_state": {"method": "r²SCAN", "program": "dft", "energy_above_hull_meV_per_atom": 0, "magnetic_order": "none"}, "notes_on_the_results": {"notes": ["The optical frequencies at Γ are without the shift of the longitudinal modes, which takes none above the highest.", "The zone's boundary is listed only where a wave doubles the cell. The softest mode there has 47% of its kinetic energy on La, 24% on S, 18% on In and 10% on Cu, and moves the atoms mostly along a.", "The spectrum has no gap wider than 6 cm⁻¹."]}, "run_times": {"this_property": ["r²SCAN single point, 149 runs: from 24 s (36 atoms, 48 k-points) to 3.5 min (72 atoms, 24 k-points) on 16 vCPUs, summing to 3.3 h.", "r²SCAN DFPT permittivity and Born charges with their ground state (36 atoms, 32 k-points, further k-points of its own for the field's response): 2.1 min on 16 vCPUs (AMD EPYC).", "phonopy, phonon spectrum and thermal properties from given force constants (36 atoms): 6 s on 4 vCPUs (AMD EPYC).", "phonopy, phonon density of states from given force constants (36 atoms): 3 s on 4 vCPUs (AMD EPYC).", "phonopy, phonon dispersion from given force constants (36 atoms): 2 s on 4 vCPUs (AMD EPYC).", "Together these used 53 vCPU-hours."]}}